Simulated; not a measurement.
{"formula": "C12H4CoS12", "space_group": "P-1", "property": "plasma frequency and Fermi velocity", "method": {"name": "r²SCAN+rVV10", "program": "The DFT code and BoltzTraP2 26.3.1", "known_error": "In our tests on 28 metals, its plasma frequencies missed the measured ones by 13% in the median and were mostly too high, most of all in the magnets Fe and FeSn, at 1.7 and 2.6 times the measured."}, "notes": ["BoltzTraP2 interpolated the bands from 936 irreducible k-points. The sums over the Fermi surface are at 300 K, without spin–orbit coupling. The plasma frequency is Drude's, unscreened. All electrons are taken to have one mean free path λ, which isn't calculated. Correlations that make electrons heavier are left out.", "These are the figures of the magnetic order that is given, and can change much with that order.", "The remaining notes are on the crystal's structure and ground state.", "Without a U, r²SCAN+rVV10 can turn an insulating salt or complex with moments into a metal.", "r²SCAN+rVV10 can give a metal moments that are too large, or that the real one lacks, and can choose the wrong order."], "caution": "Some of these results are doubtful; see the notes after them.", "values": {"plasma_frequency_eV": 0.37, "rms_fermi_velocity_1e5_m_per_s": 1.31, "resistivity_times_mean_free_path_1e-16_ohm_m2": 527, "lowest_plasma_frequency_eV": 0.15, "highest_plasma_frequency_eV": 0.48, "resistivity_times_mean_free_path_along_best_axis_1e-16_ohm_m2": 336, "resistivity_times_mean_free_path_along_worst_axis_1e-16_ohm_m2": null}, "structure": {"cell": {"a": 7.657, "b": 10.79, "c": 11.657, "alpha": 66.27, "beta": 83.37, "gamma": 79.05}, "sites": [["Co", "2i", 0.2083, 0.0022, 0.0194], ["C", "2i", 0.0906, 0.3568, 0.1518], ["C", "2i", 0.1199, 0.081, 0.7452], ["C", "2i", 0.1152, 0.306, 0.3841], ["C", "2i", 0.1235, 0.2459, 0.5121], ["C", "2i", 0.1343, 0.4704, 0.1539], ["C", "2i", 0.1716, 0.1974, 0.7431], ["C", "2i", 0.3216, 0.7934, 0.2769], ["C", "2i", 0.3596, 0.5331, 0.8654], ["C", "2i", 0.364, 0.9139, 0.2742], ["C", "2i", 0.3793, 0.7461, 0.5056], ["C", "2i", 0.3996, 0.6492, 0.8642], ["C", "2i", 0.386, 0.6894, 0.6334], ["H", "2i", 0.0713, 0.3407, 0.0686], ["H", "2i", 0.1532, 0.5626, 0.0729], ["H", "2i", 0.336, 0.4441, 0.9485], ["H", "2i", 0.4111, 0.6707, 0.9459], ["S", "2i", 0.0655, 0.2227, 0.2943], ["S", "2i", 0.0884, 0.9465, 0.8861], ["S", "2i", 0.0794, 0.0813, 0.6011], ["S", "2i", 0.1629, 0.4714, 0.2981], ["S", "2i", 0.1842, 0.3304, 0.597], ["S", "2i", 0.2179, 0.211, 0.8771], ["S", "2i", 0.2646, 0.7837, 0.1434], ["S", "2i", 0.3273, 0.6574, 0.4218], ["S", "2i", 0.3601, 0.0556, 0.1377], ["S", "2i", 0.3441, 0.5233, 0.7227], ["S", "2i", 0.4164, 0.9125, 0.4155], ["S", "2i", 0.433, 0.7779, 0.7195]], "relaxed_in": "r²SCAN+rVV10", "starting_structure": "a measured one from the Crystallography Open Database"}, "ground_state": {"method": "r²SCAN+rVV10", "program": "dft", "energy_above_hull_meV_per_atom": 285, "magnetic_order": "antiferromagnetic"}, "notes_on_the_results": {"notes": ["The plasma frequency is 0.48 eV at 10° from the normal to the ab plane, 0.38 at 10° from b and 0.15 at 9° from a, with a root mean square of 0.37. On their own k-mesh, these sums have 0.045 states per eV and atom at the Fermi level.", "The resistivity times λ is 336 × 10⁻¹⁶ Ω m² at 8° from the normal to the ab plane, 439 at 9° from b and 2300 at 7° from a, with a harmonic mean of 527. A product of over 999 isn't given as a value, since it is only rough, and the k-mesh's noise can make it far too low.", "A plasma frequency under 0.2 eV may be mostly the k-mesh's noise.", "In this method it has few carriers, whose number rests on a slight overlap of the bands, so these figures are only rough."]}, "run_times": {"this_property": ["r²SCAN+rVV10 single point with band energies, 8 runs (58 atoms, 120 k-points, spin-polarised): from 4.5 min (bands at 320 k-points) to 18 min (bands at 338 k-points) on 16 vCPUs, summing to 95 min.", "BoltzTraP2, band interpolation and Boltzmann transport, 4 runs (58 atoms, 10 bands): from 2 s (50 irreducible k-points) to 4 s (936 irreducible k-points) on 4 vCPUs (AMD EPYC), summing to 11 s.", "Together these used 25 vCPU-hours."]}}